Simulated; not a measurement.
{"material": "amorphous HfO₂", "defect": "interstitial Mg", "method": "These results are calculated by density functional theory, in the hybrid HSE06 unless a key names another functional. The film is modelled by 6 periodic cells, with no surface, which were chosen from 12 for a low energy and a wide gap. First the learned potential PET-MAD-S 1.6 quenched them from the melt at about 70 K/ps, with springs to keep hot anions from pairing. r²SCAN then aged each by keeping whichever of over 100 local disturbances lowered it, and r²SCAN+rVV10 relaxed it to zero stress. Plain r²SCAN then relaxed its atoms once more. Each site is a random hollow of a cell. The film only relaxes about the defect, and isn't melted or annealed with it, so an impurity that was there during growth may be bonded otherwise. The search can move the defect by a bond or more, and to another place at each charge. Our plane-wave PAW DFT code relaxed each charge at fixed volume and spin, first in r²SCAN (500 eV) from distorted starts and from the neighbouring charges' structures, and then in HSE06 (450 eV) from the best of those, at Γ. Spin–orbit coupling and zero-point motion are left out. Charged cells have Kumagai and Oba's correction, and vertical levels that of Gake et al., both in our own code, with the film's dielectric constants from perturbation theory in r²SCAN, at Γ in one to three of its cells.", "known_error": "In our tests, mostly on vacancies, H and main-group guests in oxides and nitrides, a site's thermodynamic level in HSE06 moved by 0.05 eV in VASP at the same structures (root mean square), by 0.2 in a cell four times as large, and by 0.2 with 60% more starts, which moved a mean of six sites by 0.1. Most hardly moved, and a few by 1 eV or more. Those starts moved HSE06's vertical levels by 0.4 eV, and formation energies in both HSE06 and r²SCAN by 0.2, apart from two sites in Si₃N₄. Where we compared them, HSE06's gaps of such cells lay from about 1.5 eV under measured ones (SiO₂ and AlN) to about 1 over (Nb₂O₅), so whether a level near an edge is in a real film's gap isn't settled.", "check_against_measurements": "In HSE06, eleven vertical levels in amorphous oxides were 0.9 eV from measured absorption, photoemission and detrapping energies (root mean square), which misses our bar of 0.6, though an absorption also has the attraction that these leave out. The error in a change was 1.2 eV, against 2.1 for predicting none. HSE06's thermodynamic levels in two silicate glasses failed against redox potentials in melts: under 80% of pairs were in order, and changes were worse than predicting none. A melt compensates each charge and these cells don't, and the errors follow the defect's charge, by about 1 eV for each unit.", "definitions": "A level is the Fermi level at which two relaxed charges are equal in energy, whatever barrier lies between them. A vertical level keeps the atoms of its first charge, and has no attraction between electron and hole. Each method's edges are its own highest filled and lowest empty levels of the same cell with nothing added. They can be tail states, and they and the film's own traps can lie on the miscoordinated atoms that a fast quench leaves. U is the level at which a charge gains an electron less that at which it loses one. It is given only at sites where every carrier is on or beside the defect, and the spin on the Mg changes in both steps with no bond between anions made or broken, so its mean needn't be the difference of the mean levels. A carrier counts as spread if under about half of it lies in a sphere of 15 atoms' volume. So small a cell can't hold a shallow, hydrogen-like state. A state with no unpaired electron is spin-restricted. Each method has its own state of each charge, which is the lowest that it found, except that one with a spread carrier has to be 0.7 eV lower to count, and one with a carrier trapped elsewhere 0.5 eV. Charges that weren't tried can be lower, as the film itself can trap further carriers. A bond is any contact within 0.45 Å of the covalent radii's sum that no third atom bridges at over 80°. Formation energies have the Fermi level at the method's own valence edge, and exchange atoms with hcp Mg. They leave out what the glass itself gained, where undoing the defect shows a gain. If the Mg held all the change, its formal valence would be the charge. An atom's spin or share is that in its Voronoi cell.", "charges_tried": ["+2", "+1", "0"], "site": "1 of 6", "place_angstrom": [9.05, 2.56, 8.42], "the_host_cells_atoms_by_number_of_bonds_in_r2scan": {"Hf": {"6": 14, "7": 14, "8": 8}, "O": {"2": 1, "3": 41, "4": 29, "5": 1}}, "structure_before_relaxing_made_from_the_r2scan_host": {"lattice_angstrom": [[10.566, 0.143, -0.157], [0.142, 10.863, -0.103], [-0.16, -0.101, 11.085]], "positions_angstrom": {"Hf1": [2.83, 9.88, 4.2], "Hf2": [1.1, 7.46, 5.82], "Hf3": [1.39, 3.92, 6.67], "Hf4": [3.85, 0.9, 6.82], "Hf5": [7.63, 8.93, 0.02], "Hf6": [0.51, 0.97, 2.54], "Hf7": [5.43, 5.91, 0.82], "Hf8": [6.88, 2.79, 9.57], "Hf9": [0.2, 3.37, 9.79], "Hf10": [7.76, 5.95, 9.0], "Hf11": [4.7, 8.28, 9.58], "Hf12": [6.27, 1.46, 5.02], "Hf13": [2.4, 4.17, 1.29], "Hf14": [4.3, 10.54, 1.34], "Hf15": [9.91, 8.02, 3.05], "Hf16": [9.15, 10.54, 5.29], "Hf17": [3.37, 2.3, 9.87], "Hf18": [4.66, 7.24, 6.59], "Hf19": [7.89, 0.35, 2.36], "Hf20": [9.37, 0.56, 10.02], "Hf21": [6.86, 10.21, 8.13], "Hf22": [10.09, 8.23, 8.78], "Hf23": [8.76, 3.55, 6.16], "Hf24": [6.33, 8.5, 3.11], "Hf25": [0.06, 4.59, 3.46], "Hf26": [2.98, 2.38, 4.25], "Hf27": [1.3, 10.69, 7.79], "Hf28": [5.25, 2.62, 1.64], "Hf29": [8.43, 3.65, 1.19], "Hf30": [0.07, 6.25, 0.44], "Hf31": [7.87, 7.48, 5.91], "Hf32": [2.57, 5.91, 9.0], "Hf33": [5.49, 4.24, 6.86], "Hf34": [1.37, 9.25, 11.39], "Hf35": [6.95, 5.21, 3.91], "Hf36": [3.57, 5.76, 3.68], "O37": [3.37, 9.23, 10.92], "O38": [9.57, 8.49, 5.09], "O39": [4.22, 0.54, 4.81], "O40": [8.63, 4.25, 3.15], "O41": [2.27, 2.12, 6.36], "O42": [9.65, 5.28, 9.69], "O43": [1.65, 5.54, 2.61], "O44": [7.63, 1.1, 8.89], "O45": [7.4, 4.0, 7.93], "O46": [3.64, 5.94, 1.58], "O47": [0.39, 12.24, 8.94], "O48": [6.81, 3.52, 5.24], "O49": [5.11, 5.43, 5.17], "O50": [10.19, 3.73, 7.6], "O51": [8.99, 2.66, 10.37], "O52": [10.46, 3.65, 5.08], "O53": [4.62, 2.68, 5.79], "O54": [3.1, 7.26, 5.18], "O55": [4.35, 1.15, 11.2], "O56": [5.33, 8.9, 7.7], "O57": [0.48, 11.11, 0.58], "O58": [2.15, -0.59, 2.12], "O59": [1.9, 2.61, -0.04], "O60": [2.14, 3.74, 8.69], "O61": [1.23, 8.68, 4.12], "O62": [7.28, 10.46, 4.15], "O63": [7.04, 4.73, 10.56], "O64": [3.84, 1.41, 2.5], "O65": [6.16, 7.8, 1.01], "O66": [2.97, 0.69, 8.67], "O67": [1.38, 2.88, 2.81], "O68": [6.01, 9.84, 10.01], "O69": [10.43, 4.32, 0.96], "O70": [8.49, 10.78, 0.35], "O71": [8.93, 7.05, 7.67], "O72": [0.64, 8.7, 7.35], "O73": [0.51, 8.13, 1.46], "O74": [8.61, 9.6, 9.19], "O75": [5.5, 6.5, 3.01], "O76": [8.98, 7.48, 10.52], "O77": [10.68, 6.4, 4.44], "O78": [6.57, 1.85, 3.04], "O79": [4.28, 3.85, 0.23], "O80": [2.4, 4.37, 4.91], "O81": [1.57, 5.08, 10.73], "O82": [3.95, 5.31, 7.51], "O83": [3.97, 3.81, 2.96], "O84": [7.83, 7.12, 3.82], "O85": [8.25, 5.44, 5.61], "O86": [5.99, 8.08, 5.23], "O87": [9.84, 10.76, 3.3], "O88": [0.06, 11.17, 6.43], "O89": [6.11, -0.6, 1.78], "O90": [9.62, 6.34, 2.04], "O91": [6.39, 6.3, 7.3], "O92": [4.21, 6.37, 10.19], "O93": [3.28, 7.69, 8.19], "O94": [6.61, 7.43, 9.67], "O95": [6.91, 2.36, 0.45], "O96": [5.85, 0.65, 6.95], "O97": [9.22, 1.97, 2.02], "O98": [1.09, 7.4, 10.07], "O99": [8.2, 1.56, 5.74], "O100": [6.47, 4.42, 1.95], "O101": [8.0, 9.49, 6.66], "O102": [0.52, 9.84, 9.56], "O103": [8.29, 8.94, 2.13], "O104": [1.32, 5.94, 7.26], "O105": [1.69, 0.76, 4.18], "O106": [2.78, 10.13, 6.31], "O107": [4.37, 9.18, 3.05], "O108": [5.03, 2.86, 8.65], "Mg109": [9.05, 2.56, 8.42]}}, "gap_in_hse06_ev": 5.63, "gap_in_r2scan_ev": 4.49, "levels": [{"charges": "+2/+1", "above_valence_edge_in_hse06_ev": 4.83, "below_conduction_edge_in_hse06_ev": 0.81, "above_valence_edge_in_r2scan_ev": 3.97, "notes_on_hse06": ["Here a carrier lies mainly on the film's atoms beyond the defect's first neighbours at charge +1, in a trap that the film has anyway or that the defect made."]}, {"charges": "+1/0", "above_valence_edge_in_hse06_ev": 4.89, "below_conduction_edge_in_hse06_ev": 0.74, "above_valence_edge_in_r2scan_ev": 4.07, "notes_on_hse06": ["Here a carrier lies mainly on the film's atoms beyond the defect's first neighbours at charge +1 and 0, in a trap that the film has anyway or that the defect made."]}], "states_in_hse06": [{"charge": "+2", "unpaired_electrons": 0, "lowest_of_the_charges_tried_at_fermi_levels": "below 4.83 eV", "formation_energy_in_r2scan_ev": -6.26, "correction_included_in_hse06_ev": 0.65, "bonds_of_the_added_Mg": "O at 1.93, O at 1.95, O at 2.00, O at 2.03, O at 2.04 Å", "unpaired_electrons_tried_in_either_method": [0], "starts": {"HSE06": 1, "r²SCAN": 7}, "largest_force_ev_per_angstrom": 0.037, "relaxed_positions_of_atoms_that_moved_over_0.15_angstrom": {"Hf20": [9.41, 0.48, 10.18], "Hf23": [8.72, 3.76, 5.94], "Hf27": [1.4, 10.54, 7.85], "O44": [7.83, 1.14, 8.74], "O50": [10.09, 3.53, 7.51], "O85": [8.18, 5.58, 5.55], "O88": [0.0, 11.08, 6.6], "O99": [8.28, 1.64, 5.84], "Mg109": [9.4, 1.65, 7.54]}}, {"charge": "+1", "unpaired_electrons": 1, "carriers": "some trapped elsewhere in the film", "lowest_of_the_charges_tried_at_fermi_levels": "above 4.83 eV and below 4.89 eV", "formation_energy_in_r2scan_ev": -2.29, "correction_included_in_hse06_ev": 0.3, "bonds_of_the_added_Mg": "O at 1.93, O at 1.96, O at 2.00, O at 2.03, O at 2.04 Å", "atoms_with_most_spin": [{"atom": "Hf26", "spin": 0.26, "from_the_added_atom_angstrom": 5.6, "bonds": "O at 2.14, O at 2.17, O at 2.17, O at 2.20, O at 2.25, O at 2.26, O at 2.31, O at 2.34 Å"}, {"atom": "Hf12", "spin": 0.23, "from_the_added_atom_angstrom": 4.1, "bonds": "O at 2.07, O at 2.14, O at 2.17, O at 2.20, O at 2.21, O at 2.22, O at 2.26 Å"}], "unpaired_electrons_tried_in_either_method": [1], "starts": {"HSE06": 2, "r²SCAN": 10}, "largest_force_ev_per_angstrom": 0.008, "relaxed_positions_of_atoms_that_moved_over_0.15_angstrom": {"Hf20": [9.43, 0.49, 10.18], "Hf23": [8.72, 3.74, 5.89], "Hf26": [3.14, 2.39, 4.27], "Hf27": [1.4, 10.56, 7.84], "O44": [7.84, 1.15, 8.75], "O50": [10.08, 3.53, 7.48], "O53": [4.61, 2.68, 5.95], "O85": [8.17, 5.57, 5.56], "O88": [-0.03, 11.06, 6.61], "Mg109": [9.38, 1.66, 7.53]}}, {"charge": "0", "unpaired_electrons": 0, "carriers": "some trapped elsewhere in the film", "lowest_of_the_charges_tried_at_fermi_levels": "above 4.89 eV", "formation_energy_in_r2scan_ev": 1.77, "bonds_of_the_added_Mg": "O at 1.93, O at 1.96, O at 2.00, O at 2.03, O at 2.04 Å", "trapped_pairs": [{"what": "a pair of electrons", "mainly_on": [{"atom": "Hf12", "share": 0.21, "from_the_added_atom_angstrom": 4.2, "bonds": "O at 2.06, O at 2.14, O at 2.15, O at 2.21, O at 2.29, O at 2.29, O at 2.37 Å"}, {"atom": "Hf26", "share": 0.21, "from_the_added_atom_angstrom": 5.6, "bonds": "O at 2.15, O at 2.16, O at 2.20, O at 2.23, O at 2.24, O at 2.25, O at 2.37, O at 2.41 Å"}, {"atom": "Hf28", "share": 0.14, "from_the_added_atom_angstrom": 6.9, "bonds": "O at 2.06, O at 2.07, O at 2.16, O at 2.17, O at 2.21, O at 2.21, O at 2.32 Å"}]}], "other_minima": [{"uncorrected_energy_over_this_in_hse06_ev": 0.13, "unpaired_electrons": 2}], "unpaired_electrons_tried_in_either_method": [0, 2], "starts": {"HSE06": 2, "r²SCAN": 20}, "largest_force_ev_per_angstrom": 0.037, "relaxed_positions_of_atoms_that_moved_over_0.15_angstrom": {"Hf12": [6.13, 1.56, 4.88], "Hf20": [9.43, 0.49, 10.17], "Hf23": [8.73, 3.74, 5.88], "Hf26": [3.21, 2.41, 4.25], "Hf27": [1.4, 10.56, 7.84], "Hf28": [5.27, 2.63, 1.84], "O44": [7.84, 1.15, 8.75], "O50": [10.08, 3.54, 7.47], "O53": [4.59, 2.69, 5.98], "O78": [6.82, 1.84, 2.96], "O83": [3.87, 3.93, 2.87], "O85": [8.17, 5.59, 5.56], "O88": [-0.04, 11.04, 6.62], "O99": [8.32, 1.68, 5.79], "Mg109": [9.38, 1.67, 7.52]}}]}